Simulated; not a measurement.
{"formula": "ZrRhAu2", "space_group": "P4/nmm", "property": "electric field gradients and quadrupole couplings", "method": {"name": "r²SCAN", "program": "dft", "known_error": "In our tests on 74 crystals, 83 quadrupole couplings of various elements lay typically 10% from the measured ones, and within 25% four times in five, though small ones can be far off."}, "notes": ["Spin–orbit coupling is left out, which can move the gradients at and beside Au. In our tests it moved some heavy elements' by next to nothing, and Bi's in Bi₂Se₃ by over half."], "caution": "Some of these results are doubtful; see the notes after them.", "structure": {"origin_choice": 2, "cell": {"a": 4.173, "c": 7.941}, "sites": [["Zr", "2c", 0.25, 0.25, 0.2224], ["Rh", "2a", 0.75, 0.25, 0], ["Au", "2b", 0.75, 0.25, 0.5], ["Au", "2c", 0.25, 0.25, 0.7586]], "relaxed_in": "r²SCAN", "starting_structure": "a guess, made by putting other elements into another crystal's structure, and relaxing or resizing it with learned potentials"}, "values": {"sites": null}, "ground_state": {"method": "r²SCAN", "program": "dft", "energy_above_hull_meV_per_atom": 2, "magnetic_order": "none"}, "notes_on_the_results": {"notes": ["The gradients are for atoms at rest. Vzz is the tensor's principal value of largest size, in 10²¹ V/m², and η its asymmetry. C_Q is the size of eQVzz/h, for ¹⁹⁷Au, which has spin 3/2 and Q = +547 mb (Stone, IAEA, INDC(NDS)-0833, 2021). A site's number counts its element's sites in the structure's order. None is given as a value, since a gradient at Au didn't settle.", "The gradient at Au1 didn't settle, since its Vzz of about −0.04 changes by 0.08 on a coarser mesh of k-points.", "At Au2, Vzz = −10.1 along c and η = 0, so ¹⁹⁷Au has C_Q = 134 MHz and its NQR line at 67.0 MHz.", "By Löwdin's projections, Au2's d orbitals hold 9.62 electrons, and dxy + dx²−y² − (dxz + dyz)/2 − dz² is −0.04, with z along the axis of Vzz. These counts move charge from anions to cations, so they compare only between sites with like neighbours, and to about 0.03 electron. A positive imbalance makes Vzz more positive, but uneven p orbitals, which aren't counted, often outweigh it.", "Vzz at other sites: Zr +1.05, Rh +0.91.", "At another element's site that isn't called unsure, a coarser mesh of k-points may change the gradient by up to a quarter, or by 0.04 × 10²¹ V/m² where it is small."]}, "run_times": {"this_property": ["r²SCAN single point with electric field gradients (8 atoms, 2,744 k-points, 800 eV cutoff): 35 s on 16 vCPUs (AMD EPYC).", "r²SCAN single point with electric field gradients (8 atoms, 1,352 k-points, 800 eV cutoff): 71 s on 4 vCPUs (AMD EPYC).", "r²SCAN single point (8 atoms, 648 k-points): 24 s on 4 vCPUs (AMD EPYC).", "Together these used 16 vCPU-minutes."]}}